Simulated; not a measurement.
{"material": "amorphous SiO₂/largely crystalline HfO₂ with an oxide layer of 75% Pb and 25% Cs", "family": "dipole layers between amorphous silica and largely crystalline hafnia", "design": {"dopant": "Cs", "codopant": "Pb", "share": 75}, "added_cations_1e14_per_cm2": {"Cs": 1.81, "Pb": 5.44}, "method": "Learned potentials made this structure. NEP89 quenched the two films, and PET-MAD relaxed them, and then, with every mass set to 25 u, melted the middle of the stack at 5000 K, held it at 3200 K for 4.5 ps, cooled it to 1400 K in 9 ps and then to 100 K, and relaxed it. r²SCAN at 500 eV (PAW, Γ point, dipole correction) then relaxed it for up to 12 steps, towards 0.12 eV/Å. Atoms tagged 0 stayed where the potentials put them, and those tagged 2 moved as one body. The undoped stacks' and crystalline oxides' values were calculated beforehand in the DFT code, with the same PAW files. A threshold shift is the vacuum step of a blank, which is the same stack with a layer of HfO₂, less this stack's.", "check_against_measurements": "This method missed its check: for six elements, differences between mean shifts were 0.32 V off, where 0.25 was allowed and predicting no change gives 0.44. That supports a large change's direction, and not its size. The other quantities are unchecked. No measured shift was compared for Cs. No measured shift was compared for Pb.", "limits": "There is no silicon channel, gate metal or fixed charge, and the layer was put at the interface by hand. The potentials have no explicit long-range electrostatics. PET-MAD's energies favour large dipoles more than r²SCAN's do, so it probably exaggerates differences between layers. The slab's free faces can set its gap. The melt's height is fixed by an assumed volume for each oxide, which the added thickness mostly repeats.", "note": "This is one small glass. Its step scatters from glass to glass by 0.6 to 1.2 V, depending on the layer, so only the mean of many is a prediction. A state's shares are as the DFT code divides it among the atoms, and another division would give other shares.", "zero_of_the_shifts": "The blank only adds HfO₂ to HfO₂, which should shift nothing, yet its vacuum step lies 0.26 ± 0.05 V from that of the stack with no layer, for an unknown cause. So the zero of these shifts is unsure by about that much, and those from the blank were mostly more negative than the measured ones.", "threshold_shift_of_all_cells_V": {"mean": -1.32, "standard_error": 0.08, "cells": 127, "mean_from_the_stack_with_no_layer": -1.052}, "r2SCAN": {"vacuum_step_hafnia_less_silica_eV": 0.186, "slab_gap_eV": 3.404, "highest_filled_state_shares": {"O": 0.74, "Si": 0.0, "Hf": 0.04, "Pb": 0.22, "Cs": 0.0}, "lowest_empty_state_shares": {"O": 0.38, "Si": 0.01, "Hf": 0.05, "Pb": 0.52, "Cs": 0.04}, "threshold_shift_V": -1.277, "largest_force_left_eV_per_angstrom": 1.007, "dopants": {"Cs": {"effective_coordination_number": 5.85, "oxygen_bond_angstrom": 3.257, "share_of_its_oxygens_on_Si": 0.53, "share_of_its_oxygens_on_Hf": 0.53}, "Pb": {"effective_coordination_number": 3.56, "oxygen_bond_angstrom": 2.306, "share_of_its_oxygens_on_Si": 0.0, "share_of_its_oxygens_on_Hf": 1.0}}, "Si_O_Si_bridges": 48, "oxygens_on_one_Si": 1, "O_O_bonds": 0}, "structure_from_the_learned_potentials": {"cell_angstrom": [10.5, 10.5, 30.0], "elements": "O O O Si O O Si Si O O O O O O Si O O Si Si O O O Si O O Si Si Si Si O O O Si Si O O O O O O O O O Si O Si O O O O O O Si Si Si O Si O Si O Si O O Si O Si Si O O O O O O O Hf Hf O O O Hf O O O Hf O Hf Hf O O O O Hf O Hf O O Hf O Hf O Hf O O Hf O Hf O O O O O O Hf O O O O Hf Hf Hf O O O O O Hf O Hf O O O Hf Hf Hf O O Hf O Hf O O O O O O Pb O Pb Pb O Cs O O Pb O Pb O Pb Cs", "tags": "010101000100110001111001111100000010100001110011001100111000000011110011212111122111122221111111211112222122122221112211222111121211211221221121111111111111111", "positions_angstrom": [[1.491, 1.993, 8.814], [2.241, 4.155, 10.204], [9.067, 2.102, 5.308], [4.672, 9.481, 12.684], [9.126, 8.83, 7.466], [2.689, 5.805, 12.198], [10.117, 4.784, 8.19], [3.852, 3.66, 6.477], [1.049, 8.034, 7.532], [6.346, 6.615, 14.938], [8.272, 7.332, 5.465], [5.706, 0.946, 8.035], [7.369, 2.18, 9.744], [0.357, 10.091, 9.13], [5.2, 6.271, 7.092], [8.322, 10.027, 5.27], [3.523, 3.583, 8.037], [0.735, 0.976, 9.834], [2.116, 4.32, 11.8], [0.529, 4.313, 12.209], [8.787, 8.841, 11.745], [2.605, 4.09, 5.565], [10.39, 8.672, 8.468], [1.679, 0.806, 11.173], [9.222, 6.22, 11.724], [8.457, 2.111, 10.934], [7.575, 9.909, 11.421], [9.719, 4.718, 11.344], [1.323, 4.971, 5.939], [8.034, 4.657, 5.662], [4.728, 7.453, 6.086], [4.507, 6.543, 8.539], [7.152, 0.854, 8.786], [3.943, 8.838, 6.382], [2.588, 7.504, 10.092], [4.949, 4.838, 6.387], [10.029, 4.69, 9.776], [9.481, 3.463, 7.486], [6.614, 1.457, 5.589], [8.233, 0.871, 7.567], [0.058, 4.29, 5.2], [7.419, 10.11, 9.81], [2.794, 2.948, 12.441], [3.971, 7.954, 9.248], [1.112, 4.947, 7.567], [1.286, 8.006, 5.92], [9.904, 1.728, 10.361], [3.746, 2.041, 10.192], [4.82, 10.1, 5.955], [6.773, 6.34, 7.353], [8.574, 3.579, 11.677], [10.027, 7.716, 9.721], [9.26, 3.594, 5.869], [5.319, 1.043, 6.445], [2.756, 2.943, 9.248], [3.475, 8.325, 12.517], [3.092, 1.526, 11.588], [9.29, 6.03, 7.55], [9.034, 8.709, 5.841], [0.013, 8.662, 5.192], [8.076, 6.075, 6.469], [2.578, 8.879, 5.531], [1.52, 6.485, 5.442], [8.101, 0.973, 5.944], [6.274, 9.442, 12.232], [2.419, 7.392, 11.688], [9.869, 7.692, 11.32], [0.843, 7.777, 12.03], [3.565, 8.89, 7.961], [4.25, 2.17, 6.049], [4.962, 8.549, 10.299], [8.022, 0.922, 11.982], [6.829, 5.401, 24.102], [7.818, 2.114, 19.022], [4.117, 5.638, 24.202], [4.486, 9.088, 20.534], [2.504, 0.146, 17.308], [4.322, 7.919, 16.597], [5.364, 1.893, 18.248], [4.233, 1.735, 24.241], [8.141, 0.286, 24.244], [5.526, 5.47, 17.896], [4.924, 3.708, 20.161], [9.441, 8.848, 20.51], [2.373, 3.94, 20.965], [6.898, 7.328, 23.415], [1.335, 3.594, 22.633], [5.195, 7.351, 24.635], [10.414, 3.518, 24.221], [0.276, 10.336, 20.913], [6.794, 3.484, 16.464], [5.966, 8.459, 15.788], [5.03, 7.083, 20.349], [1.552, 10.365, 19.016], [8.238, 1.346, 21.878], [7.838, 5.204, 18.573], [9.491, 9.108, 24.037], [2.433, 6.707, 21.221], [3.783, 5.36, 20.561], [0.318, 1.443, 18.701], [9.5, 1.63, 20.195], [7.957, 8.086, 24.808], [8.244, 6.211, 22.271], [9.107, 5.138, 23.796], [5.624, 1.985, 22.808], [6.528, 3.645, 18.934], [2.647, 2.145, 23.16], [4.827, 5.425, 22.387], [10.364, 6.002, 18.675], [2.263, 5.051, 23.639], [2.912, 0.027, 24.401], [8.416, 9.042, 22.326], [6.319, 3.907, 22.654], [7.29, 4.227, 20.913], [3.236, 9.437, 22.13], [4.939, 9.424, 14.29], [10.19, 6.798, 24.281], [4.106, 8.965, 23.871], [6.456, 7.073, 18.888], [6.662, 0.316, 18.768], [4.564, 3.685, 24.716], [5.425, 0.046, 24.362], [7.952, 3.325, 23.7], [7.322, 7.52, 17.095], [0.23, 8.75, 18.802], [9.075, 5.533, 20.442], [2.768, 0.755, 20.394], [9.318, 1.83, 23.578], [2.844, 5.636, 18.798], [0.139, 0.38, 24.189], [9.83, 3.661, 19.938], [7.217, 5.46, 16.372], [6.761, 0.145, 22.736], [1.514, 7.136, 19.333], [6.563, 10.385, 16.631], [2.81, 7.378, 24.097], [1.62, 0.249, 22.668], [8.084, 7.382, 19.948], [1.226, 6.856, 22.89], [5.731, 8.799, 22.468], [0.231, 1.966, 22.045], [10.404, 5.053, 22.189], [0.768, 8.824, 23.004], [8.472, 10.268, 19.459], [1.716, 7.279, 17.074], [5.342, 1.737, 16.042], [5.744, 8.976, 18.802], [3.479, 5.799, 16.663], [3.119, 2.544, 19.156], [2.833, 8.712, 19.42], [6.035, 6.131, 11.626], [9.136, 5.298, 15.998], [5.848, 0.163, 20.684], [9.95, 7.41, 16.77], [0.033, 7.176, 20.931], [10.441, 3.952, 17.816], [4.035, 0.473, 12.351], [2.488, 9.087, 15.823], [9.104, 2.456, 14.725]]}, "structure_after_r2SCAN": {"cell_angstrom": [10.5, 10.5, 30.0], "elements": "O O O Si O O Si Si O O O O O O Si O O Si Si O O O Si O O Si Si Si Si O O O Si Si O O O O O O O O O Si O Si O O O O O O Si Si Si O Si O Si O Si O O Si O Si Si O O O O O O O Hf Hf O O O Hf O O O Hf O Hf Hf O O O O Hf O Hf O O Hf O Hf O Hf O O Hf O Hf O O O O O O Hf O O O O Hf Hf Hf O O O O O Hf O Hf O O O Hf Hf Hf O O Hf O Hf O O O O O O Pb O Pb Pb O Cs O O Pb O Pb O Pb Cs", "tags": "010101000100110001111001111100000010100001110011001100111000000011110011212111122111122221111111211112222122122221112211222111121211211221221121111111111111111", "positions_angstrom": [[1.491, 1.993, 8.814], [2.202, 4.11, 10.194], [9.067, 2.102, 5.308], [4.623, 9.223, 12.141], [9.126, 8.83, 7.466], [2.657, 5.657, 12.18], [10.117, 4.784, 8.19], [3.852, 3.66, 6.477], [1.049, 8.034, 7.532], [5.156, 6.224, 14.752], [8.272, 7.332, 5.465], [5.706, 0.946, 8.035], [7.35, 2.148, 9.757], [0.36, 10.083, 9.104], [5.2, 6.271, 7.092], [8.322, 10.027, 5.27], [3.523, 3.583, 8.037], [0.719, 0.973, 9.819], [2.056, 4.192, 11.796], [0.469, 4.252, 12.176], [8.871, 8.83, 11.698], [2.605, 4.09, 5.565], [10.39, 8.672, 8.468], [1.676, 0.748, 11.117], [9.069, 6.144, 11.656], [8.443, 2.061, 10.952], [7.632, 9.844, 11.344], [9.647, 4.652, 11.334], [1.323, 4.971, 5.939], [8.034, 4.657, 5.662], [4.728, 7.453, 6.086], [4.507, 6.543, 8.539], [7.152, 0.854, 8.786], [3.943, 8.838, 6.382], [2.492, 7.285, 10.005], [4.949, 4.838, 6.387], [10.006, 4.665, 9.768], [9.481, 3.463, 7.486], [6.614, 1.457, 5.589], [8.233, 0.871, 7.567], [0.058, 4.29, 5.2], [7.455, 10.062, 9.725], [2.768, 2.83, 12.402], [3.824, 7.902, 9.259], [1.112, 4.947, 7.567], [1.286, 8.006, 5.92], [9.884, 1.708, 10.336], [3.756, 2.027, 10.142], [4.82, 10.1, 5.955], [6.773, 6.34, 7.353], [8.511, 3.526, 11.664], [9.998, 7.667, 9.664], [9.26, 3.594, 5.869], [5.319, 1.043, 6.445], [2.75, 2.93, 9.24], [3.242, 8.217, 12.359], [3.11, 1.431, 11.517], [9.29, 6.03, 7.55], [9.034, 8.709, 5.841], [0.013, 8.662, 5.192], [8.076, 6.075, 6.469], [2.578, 8.879, 5.531], [1.52, 6.485, 5.442], [8.101, 0.973, 5.944], [6.334, 9.254, 11.995], [2.291, 7.186, 11.626], [9.788, 7.577, 11.254], [0.733, 7.52, 11.973], [3.565, 8.89, 7.961], [4.25, 2.17, 6.049], [4.607, 8.68, 10.446], [8.019, 0.842, 11.948], [5.379, 5.045, 23.873], [6.422, 1.773, 18.804], [2.667, 5.282, 23.972], [3.001, 8.849, 20.268], [0.714, -0.297, 16.833], [2.956, 7.712, 15.991], [3.98, 1.525, 17.993], [2.783, 1.38, 24.012], [6.691, -0.069, 24.014], [4.104, 5.251, 17.635], [3.5, 3.396, 19.865], [8.03, 8.524, 20.298], [0.965, 3.561, 20.728], [5.448, 6.973, 23.186], [-0.115, 3.238, 22.403], [3.745, 6.995, 24.405], [8.964, 3.163, 23.992], [-1.017, 9.972, 20.648], [5.437, 3.177, 16.412], [4.809, 8.129, 15.522], [3.556, 6.786, 20.109], [0.156, 9.961, 18.706], [6.839, 0.97, 21.638], [6.384, 4.916, 18.414], [8.041, 8.753, 23.808], [0.97, 6.338, 20.977], [2.347, 5.022, 20.317], [-1.048, 1.089, 18.498], [8.113, 1.336, 19.959], [6.507, 7.731, 24.579], [6.794, 5.855, 22.041], [7.657, 4.782, 23.566], [4.174, 1.629, 22.579], [5.14, 3.302, 18.707], [1.197, 1.789, 22.93], [3.377, 5.07, 22.158], [8.925, 5.712, 18.417], [0.813, 4.695, 23.409], [1.462, -0.328, 24.172], [6.966, 8.686, 22.097], [4.869, 3.551, 22.424], [5.878, 3.836, 20.706], [1.771, 9.105, 21.893], [4.886, 9.096, 13.805], [8.74, 6.442, 24.052], [2.656, 8.609, 23.642], [5.012, 6.794, 18.694], [5.274, -0.02, 18.571], [3.114, 3.33, 24.487], [3.975, -0.31, 24.132], [6.502, 2.97, 23.471], [6.012, 7.203, 16.929], [-1.217, 8.385, 18.542], [7.631, 5.205, 20.213], [1.69, 0.228, 19.847], [7.868, 1.474, 23.349], [1.397, 5.282, 18.533], [-1.311, 0.025, 23.959], [8.419, 3.353, 19.644], [5.931, 5.122, 16.236], [5.311, -0.21, 22.506], [0.081, 6.772, 19.102], [5.348, 10.066, 16.468], [1.36, 7.023, 23.868], [0.17, -0.107, 22.439], [6.654, 7.093, 19.752], [-0.224, 6.5, 22.66], [4.281, 8.444, 22.239], [-1.198, 1.606, 21.806], [8.956, 4.692, 21.954], [-0.682, 8.469, 22.775], [7.127, 9.951, 19.186], [0.348, 6.958, 16.762], [4.174, 1.406, 15.773], [4.252, 8.679, 18.523], [2.147, 5.516, 16.387], [1.762, 2.196, 18.835], [1.398, 8.307, 19.101], [5.915, 5.832, 12.01], [7.864, 4.984, 15.906], [4.496, -0.196, 20.479], [8.584, 7.119, 16.488], [-1.409, 6.837, 20.705], [9.178, 3.734, 17.522], [4.084, 0.338, 12.119], [1.024, 8.664, 15.385], [8.143, 0.5, 15.862]]}, "run_times": ["melt and quench of 2 cells with the learned potential PET-MAD, 64 runs (159 atoms): 3,173 to 6,071 s each on 4 vCPUs (AMD EPYC).", "r²SCAN relaxation, 127 runs (159 atoms): 117 to 1,198 s each on 16 vCPUs (AMD EPYC, Intel Xeon).", "HSE06 single point, 4 runs (159 atoms): 474 to 796 s each on 16 vCPUs (AMD EPYC, Intel Xeon)."]}